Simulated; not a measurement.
{"formula": "LaIrIn5", "space_group": "P4/mmm", "property": "phonon spectrum", "method": {"name": "harmonic phonons by finite displacements in r²SCAN", "program": "The DFT code for the forces and phonopy 4.13 for the interpolation, with our own scripts for the force constants and sums", "known_error": "In our tests on crystals that r²SCAN makes metals without moments, the entropy at 298 K was typically 2% from the measured one and at worst 13% too low (13 crystals), the highest optical frequency at Γ, without any longitudinal shift, typically 4% and at worst 14% (14), and the zone's boundary wasn't tested."}, "notes": ["The force constants are from frozen waves at 7 distinct wavevectors, on a superlattice that is at least 13 Å across.", "The electrons are smeared by 0.15 eV, which weakens any anomaly that comes from the Fermi surface.", "The sums over the modes are given whether or not the crystal survives to each temperature, and leave out anharmonicity, thermal expansion and the electrons' part.", "The k-points can move a metal's low modes far: in our tests a denser mesh raised one by half in one metal, and made a large imaginary one real in another.", "An instability that the Fermi surface causes between the calculated wavevectors could be missed, as could a weak one to a uniform strain.", "The Debye temperature is that of a Debye spectrum with the same mean frequency, and can lie far from the usual one, which rests on the sound waves.", "The dispersion's lines are in the reciprocal axes of the conventional cell, and run from Γ up to the wave that doubles the primitive cell. A point with * is interpolated, which is least sure for the lowest branches, and can make a real mode imaginary.", "The values leave out spin–orbit coupling."], "structure": {"cell": {"a": 4.718, "c": 7.62}, "sites": [["La", "1a", 0, 0, 0], ["Ir", "1b", 0, 0, 0.5], ["In", "1c", 0.5, 0.5, 0], ["In", "4i", 0, 0.5, 0.3075]], "relaxed_in": "r²SCAN", "starting_structure": "a calculated one from the Materials Project"}, "values": {"has_imaginary_modes": false, "highest_frequency_cm-1": 183, "optical_frequencies_at_gamma_cm-1": [65, 65, 77, 77, 78, 86, 92, 92, 112, 136, 136, 138, 138, 138, 151, 169, 173, 173], "frequencies_at_zone_boundary_cm-1": {"M": [30, 44, 55, 55, 82, 82, 96, 96, 100, 106, 111, 111, 115, 115, 120, 136, 136, 167, 170, 170, 180], "A": [33, 40, 61, 65, 75, 75, 88, 88, 98, 98, 106, 110, 110, 111, 122, 148, 148, 164, 164, 167, 183], "Z": [43, 43, 45, 45, 68, 71, 78, 78, 92, 99, 99, 100, 124, 124, 134, 149, 161, 161, 164, 164, 175], "X": [48, 55, 57, 72, 75, 77, 80, 82, 99, 104, 107, 109, 120, 126, 130, 134, 142, 159, 163, 167, 170], "R": [61, 61, 64, 65, 76, 83, 84, 92, 94, 94, 103, 108, 112, 114, 129, 149, 153, 163, 163, 163, 163]}, "dispersion_cm-1": {"(ζ, 0, 0)": {"ζ = 0": [0, 0, 0, 65, 65, 77, 77, 78, 86, 92, 92, 112, 136, 136, 138, 138, 138, 151, 169, 173, 173], "ζ = 1/8*": [19, 20, 35, 62, 66, 79, 80, 80, 87, 91, 95, 105, 132, 134, 137, 138, 144, 153, 168, 172, 173], "ζ = 1/4*": [35, 36, 59, 63, 68, 79, 82, 86, 91, 92, 94, 102, 125, 129, 134, 136, 152, 156, 165, 169, 172], "ζ = 3/8*": [45, 48, 58, 71, 76, 79, 79, 84, 96, 97, 100, 112, 120, 123, 131, 135, 150, 157, 163, 167, 170], "ζ = 1/2": [48, 55, 57, 72, 75, 77, 80, 82, 99, 104, 107, 109, 120, 126, 130, 134, 142, 159, 163, 167, 170]}, "(ζ, ζ, 0)": {"ζ = 0": [0, 0, 0, 65, 65, 77, 77, 78, 86, 92, 92, 112, 136, 136, 138, 138, 138, 151, 169, 173, 173], "ζ = 1/8*": [26, 30, 47, 62, 64, 78, 82, 85, 87, 90, 96, 101, 129, 132, 135, 136, 149, 156, 167, 168, 174], "ζ = 1/4*": [47, 50, 52, 63, 80, 80, 84, 90, 90, 93, 97, 109, 115, 126, 127, 130, 156, 163, 165, 166, 174], "ζ = 3/8*": [39, 50, 55, 58, 81, 88, 89, 94, 98, 101, 101, 107, 118, 122, 124, 130, 143, 167, 168, 171, 176], "ζ = 1/2": [30, 44, 55, 55, 82, 82, 96, 96, 100, 106, 111, 111, 115, 115, 120, 136, 136, 167, 170, 170, 180]}, "(0, 0, ζ)": {"ζ = 0": [0, 0, 0, 65, 65, 77, 77, 78, 86, 92, 92, 112, 136, 136, 138, 138, 138, 151, 169, 173, 173], "ζ = 1/8*": [13, 13, 21, 63, 63, 77, 77, 78, 87, 93, 93, 111, 132, 132, 137, 144, 144, 151, 170, 172, 172], "ζ = 1/4*": [24, 24, 41, 58, 58, 77, 78, 78, 89, 95, 95, 109, 128, 128, 135, 150, 150, 150, 170, 170, 173], "ζ = 3/8*": [35, 35, 51, 51, 57, 75, 78, 78, 91, 98, 98, 104, 125, 125, 134, 149, 156, 156, 167, 167, 174], "ζ = 1/2": [43, 43, 45, 45, 68, 71, 78, 78, 92, 99, 99, 100, 124, 124, 134, 149, 161, 161, 164, 164, 175]}}, "density_of_states": {"bin_width_cm-1": 10, "percent_of_modes": [0, 0, 0, 2, 4, 8, 6, 7, 11, 12, 7, 5, 8, 5, 4, 5, 12, 4, 0]}, "mean_frequency_cm-1": 108, "mean_frequency_by_element_cm-1": {"La": 118, "Ir": 105, "In": 106}, "debye_temperature_of_the_mean_frequency_K": 206, "widest_gap_cm-1": 0, "zero_point_energy_meV_per_atom": 20.0, "vibrational_free_energy_meV_per_atom": {"50 K": 19, "100 K": 12, "200 K": -16, "298 K": -56, "600 K": -222, "1000 K": -502}, "vibrational_entropy_J_per_K_mol_atoms": {"50 K": 7.0, "100 K": 18.6, "200 K": 34.0, "298 K": 43.5, "600 K": 60.8, "1000 K": 73.4}, "isochoric_heat_capacity_J_per_K_mol_atoms": {"50 K": 12.4, "100 K": 20.2, "200 K": 23.6, "298 K": 24.3, "600 K": 24.8, "1000 K": 24.9}, "isochoric_specific_heat_at_298_K_J_per_g_K": 0.188, "mean_on_site_force_constant_N_per_m": {"La": 123, "Ir": 142, "In": 87}, "rms_displacement_along_one_axis_at_298_K_Å": {"La": 0.075, "Ir": 0.078, "In": 0.099}, "rms_displacement_along_one_axis_at_0_K_Å": {"La": 0.034, "Ir": 0.032, "In": 0.041}, "rms_displacement_by_axis_at_298_K_Å": {"La": {"c": 0.078, "perpendicular to c": 0.073}, "Ir": {"c": 0.086, "perpendicular to c": 0.074}, "In": {"c": 0.094, "perpendicular to c": 0.102}}}, "ground_state": {"method": "r²SCAN", "program": "dft", "energy_above_hull_meV_per_atom": 0, "magnetic_order": "none"}, "notes_on_the_results": {"notes": ["The zone's boundary is listed only where a wave doubles the cell. The softest mode there has 100% of its kinetic energy on In, and moves the atoms mostly perpendicular to c. In moves furthest.", "The spectrum has no gap wider than 6 cm⁻¹."]}, "run_times": {"this_property": ["r²SCAN single point (7 atoms, 512 k-points): 18 s on 4 vCPUs (AMD EPYC).", "r²SCAN single point, 30 runs: from 16 s (7 atoms, 512 k-points) to 1.7 min (28 atoms, 128 k-points) on 16 vCPUs, summing to 22 min.", "phonopy, phonon spectrum and thermal properties from given force constants (7 atoms): 1 s on 4 vCPUs (AMD EPYC).", "phonopy, phonon density of states from given force constants (7 atoms): 1 s on 4 vCPUs (AMD EPYC).", "phonopy, phonon dispersion from given force constants (7 atoms): 1 s on 4 vCPUs (AMD EPYC).", "Together these used 5.8 vCPU-hours."]}}